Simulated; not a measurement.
{"formula": "Ti2Pd3Au4", "space_group": "C2/m", "property": "relaxed structure and formation energy", "method": {"name": "r²SCAN", "program": "our DFT code", "known_error": "On alloys and other crystals with few anions or none in our tests, it missed measured formation enthalpies by 0.05 eV per atom and volumes by 1.5% on average. Its competing phases and elements may have used any of our builds. Put on one zero, their energies agreed within 0.13 meV per atom in nine of ten, but about one magnetic run in fifty ended in another state."}, "notes": ["A learned potential took the relaxation's first steps, and DFT finished it. No distortion of lower symmetry was looked for, except any that an order of spins or orbitals brings, so the crystal may be unstable against one.", "The values with spin–orbit coupling rest on a further run, with no atom moved. All the others leave it out. In our tests on six compounds, our DFT code and VASP differed by 0.01 eV per atom on average in the coupling's effect on the formation energy.", "The hull is built from a list of measured and predicted phases of these elements, in the same method. Most of those were relaxed by a learned potential and then loosely by DFT, which in a few left the potential's cell as it was.", "In our tests the cohesive energies of 22 transition metals missed by 0.4 eV per atom on average, and a compound carries its elements' errors in proportion.", "The states at the Fermi level are averaged over about 0.1 eV.", "A label such as Pd1 counts that element's sites, in the structure's order.", "The formation energy is relative to ω-Ti (lower in r²SCAN than its usual form), fcc Pd (ferromagnetic in r²SCAN, unlike the real metal; the moments lower that metal by about 10 meV per Pd atom) and fcc Au.", "Our list of phases has no other structure of this formula, so none was compared."], "values": {"formation_energy_eV_per_atom": -0.474, "energy_above_hull_meV_per_atom": 3, "cohesive_energy_eV_per_atom": 4.4, "band_gap_eV": 0.0, "states_at_fermi_level_per_eV_per_atom": 0.4, "unenhanced_sommerfeld_coefficient_mJ_per_K2_per_mol_of_atoms": 0.93, "density_g_per_cm3": 13.91, "volume_Å3_per_atom": 15.96, "magnetic_order": "none", "formation_energy_with_spin_orbit_eV_per_atom": -0.496, "band_gap_with_spin_orbit_eV": 0.0, "states_at_fermi_level_with_spin_orbit_per_eV_per_atom": 0.4, "dimensions_of_bonding": 3, "is_polar": false, "nearest_neighbours_Å": {"Ti–Pd": 2.67, "Pd–Au": 2.76, "Au–Au": 2.77}, "neighbours": {"Ti": "5 Pd (2 at 2.67, 1 at 2.81 and 2 at 2.85 Å) and 7 Au at 2.80 to 2.91 Å [cuboctahedron]", "Pd1": "8 Au (4 at 2.82, 2 at 2.83 and 2 at 2.87 Å) and 4 Ti at 2.85 Å [cuboctahedron]", "Pd2": "3 Ti (2 at 2.67 and 1 at 2.81 Å), 6 Au at 2.76 to 2.88 Å and 3 Pd (2 at 2.81 and 1 at 3.00 Å) [cuboctahedron]", "Au1": "6 Pd at 2.76 to 2.88 Å, 3 Au (2 at 2.79 and 1 at 2.90 Å) and 3 Ti (2 at 2.80 and 1 at 2.85 Å) [cuboctahedron]", "Au2": "4 Au (2 at 2.77 and 2 at 2.79 Å), 4 Pd (2 at 2.82, 1 at 2.83 and 1 at 2.87 Å) and 4 Ti (2 at 2.87, 1 at 2.89 and 1 at 2.91 Å) [cuboctahedron]"}, "shortest_distances_of_other_pairs_Å": {"Ti–Ti": 3.91}, "lowest_mixture_of_other_formulas": [{"formula": "TiPd2Au2", "space_group": "C2/m", "share_of_atoms": 0.556, "formation_energy_eV_per_atom": -0.472, "structure_is_by_analogy": true}, {"formula": "TiPdAu2", "space_group": "Pmmn", "share_of_atoms": 0.444, "formation_energy_eV_per_atom": -0.484, "structure_is_from": "Alexandria"}], "energy_above_that_mixture_meV_per_atom": 3}, "structure": {"cell": {"a": 9.137, "b": 3.914, "c": 8.56, "beta": 110.24}, "sites": [["Ti", "4i", 0.3285, 0, 0.7667], ["Pd", "2a", 0, 0, 0], ["Pd", "4i", 0.325, 0, 0.4367], ["Au", "4i", 0.0028, 0, 0.3317], ["Au", "4i", 0.3341, 0, 0.1091]], "relaxed_in": "r²SCAN", "before_relaxation": {"source": "a calculated one from the Alexandria database", "space_group": "C2/m", "cell": {"a": 9.231, "b": 3.956, "c": 8.619, "beta": 110.46}, "sites": [["Ti", "4i", 0.3286, 0, 0.7663], ["Pd", "2a", 0, 0, 0], ["Pd", "4i", 0.3246, 0, 0.4367], ["Au", "4i", 0.0025, 0, 0.3317], ["Au", "4i", 0.3341, 0, 0.1092]]}}, "notes_on_the_results": {"notes": ["No lower state came from starting with parallel or opposed spins."]}, "run_times": {"relaxation_and_ground_state": ["The learned potential PET-MAD, first guess at the structure, which DFT may not use (9 atoms): 10 s on 4 vCPUs (Intel Xeon).", "Our DFT code, r²SCAN single point, 2 runs (9 atoms): 14 s (72 k-points, spin-polarised) and 18 s (240 k-points, light settings) on 4 vCPUs (AMD EPYC).", "Our DFT code, r²SCAN single point, 9 runs: from 9 s (9 atoms, 240 k-points, spin-polarised, light settings) to 45 s (18 atoms, 120 k-points, spin-polarised, light settings) on 16 vCPUs, summing to 2.8 min.", "Our DFT code, r²SCAN relaxation (9 atoms, 288 k-points, 5 steps): 13 s on 16 vCPUs (AMD EPYC).", "Our DFT code, r²SCAN single point with band energies (9 atoms, 320 k-points, bands at 432 k-points): 22 s on 16 vCPUs (AMD EPYC).", "Our DFT code, r²SCAN single point with density of states (9 atoms, 144 k-points, 1,152-point k-mesh for the density of states): 13 s on 16 vCPUs (AMD EPYC).", "Our DFT code, r²SCAN+SOC single point with density of states (9 atoms, 144 k-points, 1,152-point k-mesh for the density of states): 52 s on 16 vCPUs (AMD EPYC).", "Together these used 74 vCPU-minutes."]}}